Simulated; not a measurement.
{"material": "amorphous ScTaO₄ on GaN", "family": "amorphous insulators on GaN and silicon carbide", "design": {"channel": "GaN", "host": "Sc", "guest": "Ta", "share": 0.5, "nitrogen": 0}, "what": "one periodic stack of amorphous ScTaO₄ and GaN(0001), with two interfaces", "formula": "Ga120Sc18Ta18H18N120O81", "method": "Quenched from the melt with the learned potential PET-MAD, and partly relaxed in r²SCAN with the channel's inner planes held. The barriers use this stack's line-up, HSE06 edges for the channel, and dielectric-dependent PBE0 edges for the vibrating glass. The channel is two mirrored halves, whose backs are capped with hydrogen and face each other across a gap.", "check_against_measurements": {"summary": "Barriers for holes were compared with 18 photoemission values from three groups, mostly of simple oxides on GaN. A change of insulator within one group's values was 0.63 eV off, against 1.03 eV for predicting no change, but among the metal oxides alone it was hardly better than predicting no change. Barriers for electrons failed the same check (1.6 eV off, no better than no change), and oxynitrides, the interface's own dipole and the other properties are unchecked.", "properties": {"barrier for holes": {"bar": "missed, with an error in a change of 0.63 eV, where 0.5 was allowed and predicting no change gives 1.03", "least_change_taken_as_resolved": "0.65 eV"}}, "failed": {"barrier for electrons": "an error in a change of 1.63 eV, against a bar of 0.50 and 1.60 for predicting no change"}}, "known_limit": "Against 12 measured cases on GaN and SiC, ten of this method's conduction edges were within about 0.8 eV, as often high as low. MgO's was about 3 eV too low, and that of an oxide of Al and Ti 1.5 eV too high. So a change in the barrier for electrons between insulators was no better than predicting none.", "caveats": ["By our own rule, a cell is partly crystallised if its cations' strongest Bragg peak is over half a perfect crystal's. Glassy ones have 0.15 to 0.4 of it, and some lie between.", "The hybrid's gaps of these glasses can miss those of real films by about 2 eV either way. Silica's is 9.9 eV against a measured 8.9 (Afanas'ev and Stesmans, 2000), and MgO's barriers on GaN are 2.3 eV for holes and 0.1 for electrons, against a measured 1.2 and 2.8 (Supardan and colleagues, 2019)."], "against_photoemission": "This very pair wasn't compared. In the check's Ta₂O₅ on GaN, the insulator's conduction edge over the channel's valence edge is 0.78 eV above one group's measured value, and the barrier for holes is 0.44 eV above one group's measured value. This design may miss by another amount.", "quench_ps": 13.8, "partly_crystallised": false, "strongest_bragg_peak_of_the_cations": 0.259, "barriers_ev": {"electrons": 1.345, "holes": 1.246}, "r2scan_gap_at_one_k_point_ev": 2.37, "largest_force_left_ev_angstrom": 0.464, "structure_from_learned_potential": {"lattice_angstrom": [[9.567, 5.524, 0.0], [-9.567, 5.524, 0.0], [0.0, 0.0, 46.448]], "sites_fractional": [["Ga", 0.0024, 0.5087, 0.6052], ["Ga", 0.1657, 0.839, 0.6016], ["Ga", 0.006, 0.0067, 0.6068], ["Ga", 0.1671, 0.3379, 0.6023], ["Ga", 0.3364, 0.6731, 0.6007], ["Ga", 0.3358, 0.1686, 0.6042], ["Ga", 0.4997, 0.5041, 0.6041], ["Ga", 0.6696, 0.8365, 0.6025], ["Ga", 0.5036, 0.0065, 0.6035], ["Ga", 0.6667, 0.3433, 0.6044], ["Ga", 0.8327, 0.6712, 0.6064], ["Ga", 0.8345, 0.1715, 0.6049], ["N", 0.1678, 0.6718, 0.5894], ["N", 0.3363, 0.0027, 0.5895], ["N", 0.1695, 0.1704, 0.5906], ["N", 0.3339, 0.5046, 0.5895], ["N", 0.5035, 0.8401, 0.5896], ["N", 0.498, 0.337, 0.59], ["N", 0.6666, 0.6693, 0.5901], ["N", 0.8395, 0.0061, 0.5912], ["N", 0.6704, 0.1756, 0.5909], ["N", 0.8359, 0.5063, 0.5912], ["N", 0.9974, 0.8384, 0.591], ["N", 0.9988, 0.3394, 0.591], ["Ga", 0.166, 0.6667, 0.5476], ["Ga", 0.3342, 0.0006, 0.5478], ["Ga", 0.1668, 0.1662, 0.5484], ["Ga", 0.3339, 0.5001, 0.5476], ["Ga", 0.5009, 0.8347, 0.5476], ["Ga", 0.4996, 0.3336, 0.5482], ["Ga", 0.6669, 0.6666, 0.5483], ["Ga", 0.8353, 0.0013, 0.5487], ["Ga", 0.6676, 0.1683, 0.5485], ["Ga", 0.8338, 0.5011, 0.5488], ["Ga", 0.9984, 0.8339, 0.5486], ["Ga", 0.9992, 0.3343, 0.5485], ["N", 0.0, 0.5, 0.5344], ["N", 0.1667, 0.8333, 0.5344], ["N", 0.0, 0.0, 0.5344], ["N", 0.1667, 0.3333, 0.5344], ["N", 0.3333, 0.6667, 0.5344], ["N", 0.3333, 0.1667, 0.5344], ["N", 0.5, 0.5, 0.5344], ["N", 0.6667, 0.8333, 0.5344], ["N", 0.5, 0.0, 0.5344], ["N", 0.6667, 0.3333, 0.5344], ["N", 0.8333, 0.6667, 0.5344], ["N", 0.8333, 0.1667, 0.5344], ["Ga", 0.0, 0.5, 0.4922], ["Ga", 0.1667, 0.8333, 0.4922], ["Ga", 0.0, 0.0, 0.4922], ["Ga", 0.1667, 0.3333, 0.4922], ["Ga", 0.3333, 0.6667, 0.4922], ["Ga", 0.3333, 0.1667, 0.4922], ["Ga", 0.5, 0.5, 0.4922], ["Ga", 0.6667, 0.8333, 0.4922], ["Ga", 0.5, 0.0, 0.4922], ["Ga", 0.6667, 0.3333, 0.4922], ["Ga", 0.8333, 0.6667, 0.4922], ["Ga", 0.8333, 0.1667, 0.4922], ["N", 0.1667, 0.6667, 0.4785], ["N", 0.3333, 1.0, 0.4785], ["N", 0.1667, 0.1667, 0.4785], ["N", 0.3333, 0.5, 0.4785], ["N", 0.5, 0.8333, 0.4785], ["N", 0.5, 0.3333, 0.4785], ["N", 0.6667, 0.6667, 0.4785], ["N", 0.8333, 1.0, 0.4785], ["N", 0.6667, 0.1667, 0.4785], ["N", 0.8333, 0.5, 0.4785], ["N", 0.0, 0.8333, 0.4785], ["N", 1.0, 0.3333, 0.4785], ["Ga", 0.1667, 0.6667, 0.4363], ["Ga", 0.3333, 1.0, 0.4363], ["Ga", 0.1667, 0.1667, 0.4363], ["Ga", 0.3333, 0.5, 0.4363], ["Ga", 0.5, 0.8333, 0.4363], ["Ga", 0.5, 0.3333, 0.4363], ["Ga", 0.6667, 0.6667, 0.4363], ["Ga", 0.8333, 1.0, 0.4363], ["Ga", 0.6667, 0.1667, 0.4363], ["Ga", 0.8333, 0.5, 0.4363], ["Ga", 0.0, 0.8333, 0.4363], ["Ga", 1.0, 0.3333, 0.4363], ["N", 0.0, 0.5, 0.4225], ["N", 0.1667, 0.8333, 0.4225], ["N", 0.0, 0.0, 0.4225], ["N", 0.1667, 0.3333, 0.4225], ["N", 0.3333, 0.6667, 0.4225], ["N", 0.3333, 0.1667, 0.4225], ["N", 0.5, 0.5, 0.4225], ["N", 0.6667, 0.8333, 0.4225], ["N", 0.5, 0.0, 0.4225], ["N", 0.6667, 0.3333, 0.4225], ["N", 0.8333, 0.6667, 0.4225], ["N", 0.8333, 0.1667, 0.4225], ["Ga", 0.0, 0.5, 0.3804], ["Ga", 0.1667, 0.8333, 0.3804], ["Ga", 0.0, 0.0, 0.3804], ["Ga", 0.1667, 0.3333, 0.3804], ["Ga", 0.3333, 0.6667, 0.3804], ["Ga", 0.3333, 0.1667, 0.3804], ["Ga", 0.5, 0.5, 0.3804], ["Ga", 0.6667, 0.8333, 0.3804], ["Ga", 0.5, 0.0, 0.3804], ["Ga", 0.6667, 0.3333, 0.3804], ["Ga", 0.8333, 0.6667, 0.3804], ["Ga", 0.8333, 0.1667, 0.3804], ["N", 0.1667, 0.6667, 0.3666], ["N", 0.3333, 1.0, 0.3666], ["N", 0.1667, 0.1667, 0.3666], ["N", 0.3333, 0.5, 0.3666], ["N", 0.5, 0.8333, 0.3666], ["N", 0.5, 0.3333, 0.3666], ["N", 0.6667, 0.6667, 0.3666], ["N", 0.8333, 1.0, 0.3666], ["N", 0.6667, 0.1667, 0.3666], ["N", 0.8333, 0.5, 0.3666], ["N", 0.0, 0.8333, 0.3666], ["N", 1.0, 0.3333, 0.3666], ["H", 0.3333, 1.0, 0.3447], ["H", 0.1667, 0.1667, 0.3447], ["H", 0.3333, 0.5, 0.3447], ["H", 0.5, 0.8333, 0.3447], ["H", 0.6667, 0.6667, 0.3447], ["H", 0.6667, 0.1667, 0.3447], ["H", 0.8333, 0.5, 0.3447], ["H", 0.0, 0.8333, 0.3447], ["H", 1.0, 0.3333, 0.3447], ["Ga", 0.9917, 0.4954, 0.9951], ["Ga", 0.1579, 0.8264, 0.0007], ["Ga", 0.9936, 0.9971, 0.0037], ["Ga", 0.1638, 0.3306, 0.0008], ["Ga", 0.3326, 0.6619, 0.0], ["Ga", 0.322, 0.1591, 0.9982], ["Ga", 0.4922, 0.4931, 0.0015], ["Ga", 0.6622, 0.8288, 0.0023], ["Ga", 0.4948, 0.9947, 0.0], ["Ga", 0.6591, 0.3256, 0.0009], ["Ga", 0.8215, 0.6593, 0.9989], ["Ga", 0.8269, 0.1563, 0.0001], ["N", 0.1609, 0.6595, 0.0115], ["N", 0.3269, 0.9957, 0.0126], ["N", 0.163, 0.1641, 0.0148], ["N", 0.328, 0.496, 0.0148], ["N", 0.4952, 0.8304, 0.0149], ["N", 0.4898, 0.3223, 0.0141], ["N", 0.6585, 0.6605, 0.0147], ["N", 0.8273, 0.9949, 0.016], ["N", 0.6622, 0.1604, 0.0134], ["N", 0.8292, 0.4953, 0.0127], ["N", 0.9901, 0.8249, 0.0141], ["N", 0.9934, 0.3303, 0.0122], ["Ga", 0.1655, 0.6646, 0.0548], ["Ga", 0.3329, 0.0003, 0.0553], ["Ga", 0.1675, 0.1673, 0.0563], ["Ga", 0.333, 0.4998, 0.0563], ["Ga", 0.4994, 0.8331, 0.0562], ["Ga", 0.4984, 0.3314, 0.0558], ["Ga", 0.6662, 0.6659, 0.0562], ["Ga", 0.8325, 0.9999, 0.057], ["Ga", 0.6664, 0.1658, 0.0557], ["Ga", 0.834, 0.4998, 0.055], ["Ga", 0.9982, 0.8313, 0.056], ["Ga", 0.9991, 0.3337, 0.0548], ["N", 0.0, 0.5, 0.0697], ["N", 0.1667, 0.8333, 0.0697], ["N", 0.0, 0.0, 0.0697], ["N", 0.1667, 0.3333, 0.0697], ["N", 0.3333, 0.6667, 0.0697], ["N", 0.3333, 0.1667, 0.0697], ["N", 0.5, 0.5, 0.0697], ["N", 0.6667, 0.8333, 0.0697], ["N", 0.5, 0.0, 0.0697], ["N", 0.6667, 0.3333, 0.0697], ["N", 0.8333, 0.6667, 0.0697], ["N", 0.8333, 0.1667, 0.0697], ["Ga", 0.0, 0.5, 0.1118], ["Ga", 0.1667, 0.8333, 0.1118], ["Ga", 0.0, 0.0, 0.1118], ["Ga", 0.1667, 0.3333, 0.1118], ["Ga", 0.3333, 0.6667, 0.1118], ["Ga", 0.3333, 0.1667, 0.1118], ["Ga", 0.5, 0.5, 0.1118], ["Ga", 0.6667, 0.8333, 0.1118], ["Ga", 0.5, 0.0, 0.1118], ["Ga", 0.6667, 0.3333, 0.1118], ["Ga", 0.8333, 0.6667, 0.1118], ["Ga", 0.8333, 0.1667, 0.1118], ["N", 0.1667, 0.6667, 0.1256], ["N", 0.3333, 1.0, 0.1256], ["N", 0.1667, 0.1667, 0.1256], ["N", 0.3333, 0.5, 0.1256], ["N", 0.5, 0.8333, 0.1256], ["N", 0.5, 0.3333, 0.1256], ["N", 0.6667, 0.6667, 0.1256], ["N", 0.8333, 1.0, 0.1256], ["N", 0.6667, 0.1667, 0.1256], ["N", 0.8333, 0.5, 0.1256], ["N", 0.0, 0.8333, 0.1256], ["N", 1.0, 0.3333, 0.1256], ["Ga", 0.1667, 0.6667, 0.1677], ["Ga", 0.3333, 1.0, 0.1677], ["Ga", 0.1667, 0.1667, 0.1677], ["Ga", 0.3333, 0.5, 0.1677], ["Ga", 0.5, 0.8333, 0.1677], ["Ga", 0.5, 0.3333, 0.1677], ["Ga", 0.6667, 0.6667, 0.1677], ["Ga", 0.8333, 1.0, 0.1677], ["Ga", 0.6667, 0.1667, 0.1677], ["Ga", 0.8333, 0.5, 0.1677], ["Ga", 0.0, 0.8333, 0.1677], ["Ga", 1.0, 0.3333, 0.1677], ["N", 0.0, 0.5, 0.1815], ["N", 0.1667, 0.8333, 0.1815], ["N", 0.0, 0.0, 0.1815], ["N", 0.1667, 0.3333, 0.1815], ["N", 0.3333, 0.6667, 0.1815], ["N", 0.3333, 0.1667, 0.1815], ["N", 0.5, 0.5, 0.1815], ["N", 0.6667, 0.8333, 0.1815], ["N", 0.5, 0.0, 0.1815], ["N", 0.6667, 0.3333, 0.1815], ["N", 0.8333, 0.6667, 0.1815], ["N", 0.8333, 0.1667, 0.1815], ["Ga", 0.0, 0.5, 0.2237], ["Ga", 0.1667, 0.8333, 0.2237], ["Ga", 0.0, 0.0, 0.2237], ["Ga", 0.1667, 0.3333, 0.2237], ["Ga", 0.3333, 0.6667, 0.2237], ["Ga", 0.3333, 0.1667, 0.2237], ["Ga", 0.5, 0.5, 0.2237], ["Ga", 0.6667, 0.8333, 0.2237], ["Ga", 0.5, 0.0, 0.2237], ["Ga", 0.6667, 0.3333, 0.2237], ["Ga", 0.8333, 0.6667, 0.2237], ["Ga", 0.8333, 0.1667, 0.2237], ["N", 0.1667, 0.6667, 0.2374], ["N", 0.3333, 1.0, 0.2374], ["N", 0.1667, 0.1667, 0.2374], ["N", 0.3333, 0.5, 0.2374], ["N", 0.5, 0.8333, 0.2374], ["N", 0.5, 0.3333, 0.2374], ["N", 0.6667, 0.6667, 0.2374], ["N", 0.8333, 1.0, 0.2374], ["N", 0.6667, 0.1667, 0.2374], ["N", 0.8333, 0.5, 0.2374], ["N", 0.0, 0.8333, 0.2374], ["N", 1.0, 0.3333, 0.2374], ["H", 0.3333, 1.0, 0.2594], ["H", 0.1667, 0.1667, 0.2594], ["H", 0.3333, 0.5, 0.2594], ["H", 0.5, 0.8333, 0.2594], ["H", 0.6667, 0.6667, 0.2594], ["H", 0.6667, 0.1667, 0.2594], ["H", 0.8333, 0.5, 0.2594], ["H", 0.0, 0.8333, 0.2594], ["H", 1.0, 0.3333, 0.2594], ["Sc", 0.3155, 0.492, 0.6654], ["O", 0.6671, 0.3831, 0.6991], ["O", 0.6951, 0.0607, 0.7899], ["O", 0.0142, 0.8354, 0.8539], ["Sc", 0.4167, 0.7508, 0.8682], ["O", 0.2661, 0.8677, 0.6892], ["Ta", 0.718, 0.2786, 0.7216], ["Ta", 0.1715, 0.8635, 0.8724], ["Sc", 0.9291, 0.5487, 0.7769], ["O", 0.8411, 0.0265, 0.6913], ["O", 0.1293, 0.8319, 0.9613], ["O", 0.4451, 0.589, 0.8648], ["O", 0.8377, 0.1558, 0.6457], ["O", 0.9049, 0.3327, 0.7183], ["O", 0.0567, 0.1189, 0.853], ["O", 0.1741, 0.3394, 0.9611], ["Ta", 0.6649, 0.9921, 0.6659], ["O", 0.6371, 0.4555, 0.8583], ["O", 0.9155, 0.9042, 0.7581], ["O", 0.5688, 0.9304, 0.8532], ["O", 0.9818, 0.4766, 0.9545], ["O", 0.5381, 0.032, 0.6436], ["O", 0.342, 0.1348, 0.6432], ["O", 0.0349, 0.558, 0.6448], ["O", 0.9417, 0.5227, 0.8637], ["O", 0.1245, 0.4161, 0.8509], ["Sc", 0.396, 0.5758, 0.7832], ["O", 0.3885, 0.7609, 0.7415], ["Ta", 0.0553, 0.2572, 0.8758], ["O", 0.3553, 0.1936, 0.6967], ["O", 0.7961, 0.9404, 0.8199], ["O", 0.5903, 0.6448, 0.7621], ["O", 0.7698, 0.6252, 0.9607], ["Ta", 0.8431, 0.8911, 0.717], ["Ta", 0.3381, 0.3273, 0.7205], ["O", 0.2107, 0.1775, 0.7471], ["Sc", 0.2641, 0.7627, 0.7771], ["O", 0.6589, 0.2009, 0.8263], ["Ta", 0.1954, 0.7005, 0.6622], ["O", 0.0177, 0.3975, 0.9029], ["O", 0.2204, 0.7195, 0.8572], ["Sc", 0.3208, 0.3236, 0.935], ["O", 0.4033, 0.998, 0.7938], ["Sc", 0.5223, 0.6997, 0.7219], ["O", 0.7218, 0.7203, 0.7014], ["O", 0.8529, 0.18, 0.8596], ["O", 0.4915, 0.9742, 0.9602], ["Sc", 0.676, 0.8643, 0.7812], ["O", 0.1724, 0.3157, 0.6976], ["O", 0.0983, 0.5848, 0.7536], ["Sc", 0.9849, 0.9612, 0.8279], ["Sc", 0.1898, 0.0005, 0.67], ["Sc", 0.4224, 0.9219, 0.7182], ["O", 0.552, 0.1046, 0.7428], ["Sc", 0.0022, 0.3109, 0.9422], ["O", 0.2383, 0.5777, 0.8043], ["Ta", 0.9635, 0.5341, 0.9049], ["O", 0.8411, 0.1367, 0.9606], ["O", 0.8, 0.595, 0.7526], ["O", 0.3388, 0.2739, 0.843], ["O", 0.0879, 0.6961, 0.8037], ["O", 0.7587, 0.5239, 0.805], ["Sc", 0.3308, 0.1227, 0.8174], ["O", 0.4863, 0.5111, 0.6438], ["Ta", 0.4788, 0.4555, 0.8474], ["Ta", 0.7194, 0.0623, 0.834], ["O", 0.3302, 0.6776, 0.6418], ["O", 0.9891, 0.0029, 0.9642], ["Ta", 0.5766, 0.1479, 0.7839], ["O", 0.5084, 0.2722, 0.7947], ["O", 0.4805, 0.459, 0.9628], ["O", 0.6631, 0.8606, 0.6417], ["O", 0.3095, 0.9992, 0.8499], ["O", 0.5319, 0.8506, 0.6923], ["Ta", 0.64, 0.4596, 0.9407], ["O", 0.6318, 0.3138, 0.9616], ["O", 0.6273, 0.1254, 0.6928], ["O", 0.7283, 0.3376, 0.7622], ["O", 0.4496, 0.5088, 0.6987], ["O", 0.3827, 0.6764, 0.9617], ["O", 0.208, 0.9944, 0.9036], ["O", 0.0838, 0.7239, 0.9063], ["O", 0.0462, 0.9557, 0.7106], ["Ta", 0.0994, 0.5559, 0.8303], ["O", 0.4947, 0.3771, 0.7446], ["Ta", 0.5003, 0.8349, 0.9402], ["O", 0.9323, 0.4261, 0.8112], ["Sc", 0.1242, 0.4636, 0.7266], ["O", 0.8068, 0.6645, 0.6449], ["O", 0.6415, 0.3613, 0.6434], ["Ta", 0.1172, 0.9874, 0.7537], ["O", 0.6744, 0.8518, 0.9629], ["O", 0.4844, 0.7763, 0.7936], ["O", 0.5042, 0.5088, 0.8078], ["O", 0.6653, 0.903, 0.913], ["O", 0.2928, 0.4626, 0.7462], ["Sc", 0.52, 0.2029, 0.6668], ["Sc", 0.6584, 0.5418, 0.6684], ["O", 0.1607, 0.3445, 0.642], ["Ta", 0.112, 0.9586, 0.9392], ["O", 0.2222, 0.8995, 0.75], ["Sc", 0.7658, 0.4094, 0.8371], ["O", 0.9308, 0.8888, 0.9192], ["O", 0.9398, 0.1407, 0.9114], ["O", 0.1352, 0.0181, 0.7962], ["O", 0.267, 0.1327, 0.9572], ["O", 0.3891, 0.7938, 0.9073], ["O", 0.162, 0.8402, 0.6418], ["O", 0.7805, 0.478, 0.9124], ["O", 0.2047, 0.3052, 0.9005], ["Sc", 0.0181, 0.1853, 0.6668], ["O", 0.4981, 0.3936, 0.9125], ["Ta", 0.8332, 0.9784, 0.9342], ["Ta", 0.6354, 0.4951, 0.7726], ["O", 0.0461, 0.0384, 0.6474], ["O", 0.6939, 0.892, 0.738], ["O", 0.2099, 0.5841, 0.6915]]}, "structure_after_r2scan": {"lattice_angstrom": [[9.567, 5.524, 0.0], [-9.567, 5.524, 0.0], [0.0, 0.0, 46.448]], "sites_fractional": [["Ga", 0.0028, 0.5063, 0.6057], ["Ga", 0.1667, 0.8359, 0.6026], ["Ga", 0.0072, 0.0044, 0.6074], ["Ga", 0.1671, 0.335, 0.6032], ["Ga", 0.3365, 0.6703, 0.6012], ["Ga", 0.3369, 0.1655, 0.6048], ["Ga", 0.4999, 0.5013, 0.6044], ["Ga", 0.6696, 0.8337, 0.6028], ["Ga", 0.5036, 0.0025, 0.6043], ["Ga", 0.6667, 0.3399, 0.6051], ["Ga", 0.8317, 0.668, 0.6066], ["Ga", 0.8344, 0.1671, 0.6058], ["N", 0.1681, 0.6691, 0.5896], ["N", 0.3369, 0.9997, 0.5898], ["N", 0.1704, 0.1682, 0.591], ["N", 0.3336, 0.5018, 0.5898], ["N", 0.5036, 0.8372, 0.5897], ["N", 0.4988, 0.3345, 0.5902], ["N", 0.6664, 0.6668, 0.5901], ["N", 0.84, 0.0032, 0.5914], ["N", 0.6703, 0.1721, 0.5915], ["N", 0.8362, 0.5036, 0.5914], ["N", 0.9986, 0.8361, 0.5915], ["N", 0.9984, 0.3363, 0.5915], ["Ga", 0.1661, 0.6666, 0.5478], ["Ga", 0.3342, 0.0002, 0.5481], ["Ga", 0.1671, 0.1661, 0.5488], ["Ga", 0.3337, 0.4997, 0.5479], ["Ga", 0.5008, 0.8345, 0.5478], ["Ga", 0.4996, 0.3332, 0.5485], ["Ga", 0.6668, 0.6663, 0.5484], ["Ga", 0.8354, 0.001, 0.5489], ["Ga", 0.6676, 0.168, 0.5489], ["Ga", 0.8338, 0.5006, 0.5491], ["Ga", 0.9987, 0.8337, 0.549], ["Ga", 0.9991, 0.3339, 0.5489], ["N", 0.0, 0.5, 0.5344], ["N", 0.1667, 0.8333, 0.5344], ["N", 0.0, 0.0, 0.5344], ["N", 0.1667, 0.3333, 0.5344], ["N", 0.3333, 0.6667, 0.5344], ["N", 0.3333, 0.1667, 0.5344], ["N", 0.5, 0.5, 0.5344], ["N", 0.6667, 0.8333, 0.5344], ["N", 0.5, 0.0, 0.5344], ["N", 0.6667, 0.3333, 0.5344], ["N", 0.8333, 0.6667, 0.5344], ["N", 0.8333, 0.1667, 0.5344], ["Ga", 0.0, 0.5, 0.4922], ["Ga", 0.1667, 0.8333, 0.4922], ["Ga", 0.0, 0.0, 0.4922], ["Ga", 0.1667, 0.3333, 0.4922], ["Ga", 0.3333, 0.6667, 0.4922], ["Ga", 0.3333, 0.1667, 0.4922], ["Ga", 0.5, 0.5, 0.4922], ["Ga", 0.6667, 0.8333, 0.4922], ["Ga", 0.5, 0.0, 0.4922], ["Ga", 0.6667, 0.3333, 0.4922], ["Ga", 0.8333, 0.6667, 0.4922], ["Ga", 0.8333, 0.1667, 0.4922], ["N", 0.1667, 0.6667, 0.4785], ["N", 0.3333, 1.0, 0.4785], ["N", 0.1667, 0.1667, 0.4785], ["N", 0.3333, 0.5, 0.4785], ["N", 0.5, 0.8333, 0.4785], ["N", 0.5, 0.3333, 0.4785], ["N", 0.6667, 0.6667, 0.4785], ["N", 0.8333, 1.0, 0.4785], ["N", 0.6667, 0.1667, 0.4785], ["N", 0.8333, 0.5, 0.4785], ["N", 0.0, 0.8333, 0.4785], ["N", 1.0, 0.3333, 0.4785], ["Ga", 0.1667, 0.6667, 0.4363], ["Ga", 0.3333, 1.0, 0.4363], ["Ga", 0.1667, 0.1667, 0.4363], ["Ga", 0.3333, 0.5, 0.4363], ["Ga", 0.5, 0.8333, 0.4363], ["Ga", 0.5, 0.3333, 0.4363], ["Ga", 0.6667, 0.6667, 0.4363], ["Ga", 0.8333, 1.0, 0.4363], ["Ga", 0.6667, 0.1667, 0.4363], ["Ga", 0.8333, 0.5, 0.4363], ["Ga", 0.0, 0.8333, 0.4363], ["Ga", 1.0, 0.3333, 0.4363], ["N", 0.0, 0.5, 0.4225], ["N", 0.1667, 0.8333, 0.4225], ["N", 0.0, 0.0, 0.4225], ["N", 0.1667, 0.3333, 0.4225], ["N", 0.3333, 0.6667, 0.4225], ["N", 0.3333, 0.1667, 0.4225], ["N", 0.5, 0.5, 0.4225], ["N", 0.6667, 0.8333, 0.4225], ["N", 0.5, 0.0, 0.4225], ["N", 0.6667, 0.3333, 0.4225], ["N", 0.8333, 0.6667, 0.4225], ["N", 0.8333, 0.1667, 0.4225], ["Ga", 0.0, 0.5, 0.3804], ["Ga", 0.1667, 0.8333, 0.3804], ["Ga", 0.0, 0.0, 0.3804], ["Ga", 0.1667, 0.3333, 0.3804], ["Ga", 0.3333, 0.6667, 0.3804], ["Ga", 0.3333, 0.1667, 0.3804], ["Ga", 0.5, 0.5, 0.3804], ["Ga", 0.6667, 0.8333, 0.3804], ["Ga", 0.5, 0.0, 0.3804], ["Ga", 0.6667, 0.3333, 0.3804], ["Ga", 0.8333, 0.6667, 0.3804], ["Ga", 0.8333, 0.1667, 0.3804], ["N", 0.1667, 0.6667, 0.3666], ["N", 0.3333, 1.0, 0.3666], ["N", 0.1667, 0.1667, 0.3666], ["N", 0.3333, 0.5, 0.3666], ["N", 0.5, 0.8333, 0.3666], ["N", 0.5, 0.3333, 0.3666], ["N", 0.6667, 0.6667, 0.3666], ["N", 0.8333, 1.0, 0.3666], ["N", 0.6667, 0.1667, 0.3666], ["N", 0.8333, 0.5, 0.3666], ["N", 0.0, 0.8333, 0.3666], ["N", 1.0, 0.3333, 0.3666], ["H", 0.3333, 1.0, 0.3447], ["H", 0.1667, 0.1667, 0.3447], ["H", 0.3333, 0.5, 0.3447], ["H", 0.5, 0.8333, 0.3447], ["H", 0.6667, 0.6667, 0.3447], ["H", 0.6667, 0.1667, 0.3447], ["H", 0.8333, 0.5, 0.3447], ["H", 0.0, 0.8333, 0.3447], ["H", 1.0, 0.3333, 0.3447], ["Ga", 0.9976, 0.499, 0.9947], ["Ga", 0.1624, 0.8298, 0.0006], ["Ga", 0.9983, 0.9997, 0.0037], ["Ga", 0.17, 0.3339, 0.0006], ["Ga", 0.3388, 0.6662, 0.9983], ["Ga", 0.3273, 0.1633, 0.9984], ["Ga", 0.4987, 0.4976, 0.0007], ["Ga", 0.6668, 0.8322, 0.0013], ["Ga", 0.4987, 0.9963, 0.9981], ["Ga", 0.6636, 0.3295, 0.9998], ["Ga", 0.8274, 0.6637, 0.9988], ["Ga", 0.8322, 0.1592, 0.9995], ["N", 0.1665, 0.6628, 0.011], ["N", 0.3324, 0.9988, 0.0122], ["N", 0.1675, 0.1671, 0.0148], ["N", 0.3344, 0.501, 0.0141], ["N", 0.4993, 0.8334, 0.0141], ["N", 0.4951, 0.3266, 0.0136], ["N", 0.6638, 0.6644, 0.0143], ["N", 0.8315, 0.9976, 0.0157], ["N", 0.6657, 0.163, 0.0123], ["N", 0.8338, 0.4982, 0.0122], ["N", 0.9952, 0.828, 0.0143], ["N", 0.9987, 0.3335, 0.0118], ["Ga", 0.1664, 0.6648, 0.0546], ["Ga", 0.334, 0.0006, 0.0551], ["Ga", 0.1679, 0.1676, 0.0564], ["Ga", 0.3339, 0.5008, 0.0558], ["Ga", 0.4996, 0.8334, 0.0557], ["Ga", 0.499, 0.3321, 0.0556], ["Ga", 0.6667, 0.6665, 0.056], ["Ga", 0.8326, 0.9999, 0.0568], ["Ga", 0.6664, 0.1659, 0.0551], ["Ga", 0.8344, 0.5001, 0.0548], ["Ga", 0.9987, 0.8317, 0.0561], ["Ga", 0.9997, 0.3341, 0.0547], ["N", 0.0, 0.5, 0.0697], ["N", 0.1667, 0.8333, 0.0697], ["N", 0.0, 0.0, 0.0697], ["N", 0.1667, 0.3333, 0.0697], ["N", 0.3333, 0.6667, 0.0697], ["N", 0.3333, 0.1667, 0.0697], ["N", 0.5, 0.5, 0.0697], ["N", 0.6667, 0.8333, 0.0697], ["N", 0.5, 0.0, 0.0697], ["N", 0.6667, 0.3333, 0.0697], ["N", 0.8333, 0.6667, 0.0697], ["N", 0.8333, 0.1667, 0.0697], ["Ga", 0.0, 0.5, 0.1118], ["Ga", 0.1667, 0.8333, 0.1118], ["Ga", 0.0, 0.0, 0.1118], ["Ga", 0.1667, 0.3333, 0.1118], ["Ga", 0.3333, 0.6667, 0.1118], ["Ga", 0.3333, 0.1667, 0.1118], ["Ga", 0.5, 0.5, 0.1118], ["Ga", 0.6667, 0.8333, 0.1118], ["Ga", 0.5, 0.0, 0.1118], ["Ga", 0.6667, 0.3333, 0.1118], ["Ga", 0.8333, 0.6667, 0.1118], ["Ga", 0.8333, 0.1667, 0.1118], ["N", 0.1667, 0.6667, 0.1256], ["N", 0.3333, 1.0, 0.1256], ["N", 0.1667, 0.1667, 0.1256], ["N", 0.3333, 0.5, 0.1256], ["N", 0.5, 0.8333, 0.1256], ["N", 0.5, 0.3333, 0.1256], ["N", 0.6667, 0.6667, 0.1256], ["N", 0.8333, 1.0, 0.1256], ["N", 0.6667, 0.1667, 0.1256], ["N", 0.8333, 0.5, 0.1256], ["N", 0.0, 0.8333, 0.1256], ["N", 1.0, 0.3333, 0.1256], ["Ga", 0.1667, 0.6667, 0.1677], ["Ga", 0.3333, 1.0, 0.1677], ["Ga", 0.1667, 0.1667, 0.1677], ["Ga", 0.3333, 0.5, 0.1677], ["Ga", 0.5, 0.8333, 0.1677], ["Ga", 0.5, 0.3333, 0.1677], ["Ga", 0.6667, 0.6667, 0.1677], ["Ga", 0.8333, 1.0, 0.1677], ["Ga", 0.6667, 0.1667, 0.1677], ["Ga", 0.8333, 0.5, 0.1677], ["Ga", 0.0, 0.8333, 0.1677], ["Ga", 1.0, 0.3333, 0.1677], ["N", 0.0, 0.5, 0.1815], ["N", 0.1667, 0.8333, 0.1815], ["N", 0.0, 0.0, 0.1815], ["N", 0.1667, 0.3333, 0.1815], ["N", 0.3333, 0.6667, 0.1815], ["N", 0.3333, 0.1667, 0.1815], ["N", 0.5, 0.5, 0.1815], ["N", 0.6667, 0.8333, 0.1815], ["N", 0.5, 0.0, 0.1815], ["N", 0.6667, 0.3333, 0.1815], ["N", 0.8333, 0.6667, 0.1815], ["N", 0.8333, 0.1667, 0.1815], ["Ga", 0.0, 0.5, 0.2237], ["Ga", 0.1667, 0.8333, 0.2237], ["Ga", 0.0, 0.0, 0.2237], ["Ga", 0.1667, 0.3333, 0.2237], ["Ga", 0.3333, 0.6667, 0.2237], ["Ga", 0.3333, 0.1667, 0.2237], ["Ga", 0.5, 0.5, 0.2237], ["Ga", 0.6667, 0.8333, 0.2237], ["Ga", 0.5, 0.0, 0.2237], ["Ga", 0.6667, 0.3333, 0.2237], ["Ga", 0.8333, 0.6667, 0.2237], ["Ga", 0.8333, 0.1667, 0.2237], ["N", 0.1667, 0.6667, 0.2374], ["N", 0.3333, 1.0, 0.2374], ["N", 0.1667, 0.1667, 0.2374], ["N", 0.3333, 0.5, 0.2374], ["N", 0.5, 0.8333, 0.2374], ["N", 0.5, 0.3333, 0.2374], ["N", 0.6667, 0.6667, 0.2374], ["N", 0.8333, 1.0, 0.2374], ["N", 0.6667, 0.1667, 0.2374], ["N", 0.8333, 0.5, 0.2374], ["N", 0.0, 0.8333, 0.2374], ["N", 1.0, 0.3333, 0.2374], ["H", 0.3333, 1.0, 0.2594], ["H", 0.1667, 0.1667, 0.2594], ["H", 0.3333, 0.5, 0.2594], ["H", 0.5, 0.8333, 0.2594], ["H", 0.6667, 0.6667, 0.2594], ["H", 0.6667, 0.1667, 0.2594], ["H", 0.8333, 0.5, 0.2594], ["H", 0.0, 0.8333, 0.2594], ["H", 1.0, 0.3333, 0.2594], ["Sc", 0.318, 0.4832, 0.6665], ["O", 0.6768, 0.3753, 0.7002], ["O", 0.7037, 0.0395, 0.7902], ["O", 0.0728, 0.8548, 0.8558], ["Sc", 0.4519, 0.7546, 0.8611], ["O", 0.2737, 0.8615, 0.6899], ["Ta", 0.7307, 0.2682, 0.7209], ["Ta", 0.2236, 0.8721, 0.8749], ["Sc", 0.9194, 0.5203, 0.7786], ["O", 0.839, 0.0101, 0.6921], ["O", 0.1391, 0.8384, 0.9611], ["O", 0.4683, 0.5864, 0.8663], ["O", 0.8373, 0.1432, 0.6462], ["O", 0.9168, 0.319, 0.7154], ["O", 0.0732, 0.1247, 0.854], ["O", 0.1872, 0.3447, 0.9611], ["Ta", 0.664, 0.9781, 0.6674], ["O", 0.662, 0.4447, 0.86], ["O", 0.9259, 0.8938, 0.7599], ["O", 0.6155, 0.9443, 0.8561], ["O", 0.9947, 0.4826, 0.9536], ["O", 0.5372, 0.0181, 0.6443], ["O", 0.3452, 0.1277, 0.6433], ["O", 0.0391, 0.553, 0.6451], ["O", 0.9681, 0.529, 0.8646], ["O", 0.1537, 0.4235, 0.8503], ["Sc", 0.4142, 0.5751, 0.7907], ["O", 0.4037, 0.7536, 0.7481], ["Ta", 0.0726, 0.2661, 0.8754], ["O", 0.3607, 0.188, 0.697], ["O", 0.8329, 0.9498, 0.8205], ["O", 0.5886, 0.6274, 0.7662], ["O", 0.7848, 0.6382, 0.9601], ["Ta", 0.8476, 0.8791, 0.7185], ["Ta", 0.3463, 0.3232, 0.722], ["O", 0.2134, 0.17, 0.7475], ["Sc", 0.2383, 0.7365, 0.7752], ["O", 0.6674, 0.1864, 0.8246], ["Ta", 0.1985, 0.6936, 0.6634], ["O", 0.0358, 0.4026, 0.9029], ["O", 0.2492, 0.7214, 0.8553], ["Sc", 0.3384, 0.3372, 0.9348], ["O", 0.416, 0.9804, 0.7937], ["Sc", 0.524, 0.6818, 0.7265], ["O", 0.7302, 0.7074, 0.7032], ["O", 0.8786, 0.2093, 0.8578], ["O", 0.4994, 0.9766, 0.958], ["Sc", 0.6963, 0.8462, 0.7854], ["O", 0.1795, 0.3102, 0.6981], ["O", 0.0913, 0.5685, 0.7528], ["Sc", 0.0158, 0.9639, 0.8302], ["Sc", 0.1941, 0.9958, 0.6709], ["Sc", 0.4205, 0.9031, 0.7212], ["O", 0.5616, 0.0901, 0.7414], ["Sc", 0.0155, 0.3126, 0.9418], ["O", 0.2489, 0.589, 0.8029], ["Ta", 0.9867, 0.542, 0.9072], ["O", 0.8532, 0.1417, 0.9603], ["O", 0.7919, 0.5718, 0.7566], ["O", 0.3612, 0.2563, 0.8466], ["O", 0.078, 0.6812, 0.8038], ["O", 0.7571, 0.484, 0.8071], ["Sc", 0.3574, 0.1113, 0.8192], ["O", 0.4852, 0.5026, 0.6439], ["Ta", 0.496, 0.4382, 0.8543], ["Ta", 0.7507, 0.0677, 0.8335], ["O", 0.3315, 0.6726, 0.6422], ["O", 0.9996, 0.0061, 0.9644], ["Ta", 0.5881, 0.128, 0.7829], ["O", 0.514, 0.2515, 0.7925], ["O", 0.4974, 0.4736, 0.9617], ["O", 0.6611, 0.8491, 0.6421], ["O", 0.3679, 0.0054, 0.8533], ["O", 0.5351, 0.8399, 0.6953], ["Ta", 0.6581, 0.4761, 0.939], ["O", 0.6457, 0.3292, 0.9601], ["O", 0.6398, 0.1217, 0.6915], ["O", 0.7479, 0.3124, 0.7622], ["O", 0.4586, 0.5016, 0.699], ["O", 0.3862, 0.6828, 0.9594], ["O", 0.2403, 0.0, 0.9059], ["O", 0.1222, 0.7261, 0.907], ["O", 0.0506, 0.947, 0.7116], ["Ta", 0.1103, 0.5562, 0.8314], ["O", 0.5006, 0.366, 0.7458], ["Ta", 0.5094, 0.8383, 0.9372], ["O", 0.9478, 0.4121, 0.8129], ["Sc", 0.1311, 0.4493, 0.7269], ["O", 0.803, 0.6549, 0.645], ["O", 0.6402, 0.3525, 0.644], ["Ta", 0.1259, 0.9814, 0.7552], ["O", 0.6804, 0.856, 0.9621], ["O", 0.5307, 0.7541, 0.8099], ["O", 0.5125, 0.485, 0.8133], ["O", 0.6831, 0.904, 0.9124], ["O", 0.3068, 0.4592, 0.7463], ["Sc", 0.522, 0.193, 0.6678], ["Sc", 0.6577, 0.5325, 0.6694], ["O", 0.1596, 0.3386, 0.6428], ["Ta", 0.1308, 0.9703, 0.9391], ["O", 0.2285, 0.891, 0.749], ["Sc", 0.7859, 0.3864, 0.8405], ["O", 0.9544, 0.9032, 0.9179], ["O", 0.9523, 0.1465, 0.9111], ["O", 0.1591, 0.0142, 0.7975], ["O", 0.2818, 0.1455, 0.9574], ["O", 0.4156, 0.8041, 0.9018], ["O", 0.1664, 0.8345, 0.6425], ["O", 0.803, 0.4973, 0.9122], ["O", 0.2209, 0.3108, 0.9008], ["Sc", 0.0173, 0.1789, 0.6682], ["O", 0.5154, 0.4153, 0.9098], ["Ta", 0.8478, 0.9833, 0.9339], ["Ta", 0.6278, 0.4709, 0.7771], ["O", 0.0495, 0.0352, 0.6479], ["O", 0.699, 0.8712, 0.7411], ["O", 0.2169, 0.5784, 0.6926]]}, "definitions": "The barrier for holes is the channel's valence edge less the insulator's, and that for electrons is the insulator's conduction edge less the channel's. By our own rule, the glass's valence edge passes over one filled level for every 20 anions, which in oxides usually puts it 0.2 to 0.7 eV under the highest, and with nitrogen can put it further. Its conduction edge passes over up to as many empty levels that are spread over fewer than ten atoms.", "run_times": ["r²SCAN and HSE06 on the channel's crystal (4 atoms): 11 s on 16 vCPUs (Intel Xeon).", "melt, quench and vibrations of the glass with PET-MAD, 6 runs (102 atoms): 1,487 to 1,581 s each on 4 vCPUs (AMD EPYC).", "r²SCAN relaxation of the glass in the DFT code, 6 runs (102 atoms): 207 to 460 s each on 16 vCPUs (AMD EPYC).", "levels of the glass in the DFT code, once with HSE06 and twice with dielectric-dependent PBE0, 6 runs (102 atoms): 228 to 411 s each on 16 vCPUs (AMD EPYC).", "melt and quench of the insulator on the channel with PET-MAD, 10 runs (285 atoms): 631 to 4,311 s each on 16 vCPUs (AMD EPYC, Intel Xeon).", "r²SCAN relaxation of the stack in the DFT code, 10 runs (375 atoms): 412 to 736 s each on 16 vCPUs (AMD EPYC, Intel Xeon)."]}